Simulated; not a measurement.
{"formula": "Co2MnGe", "space_group": "P4/mmm", "property": "orbital make-up of the electronic states", "method": {"name": "r²SCAN, with Löwdin's projections of the states", "program": "our DFT code", "known_error": "In our tests on 61 crystals, our DFT code and VASP agreed within 0.05 eV on a centre and 1 point on a share nine times in ten, but another choice of orbitals often changes a share by 10 to 60% of itself, and typically moves a centre by 0.1 eV, or by 0.3 for an early metal's d and 0.7 for a metal's p."}, "notes": ["Our DFT code projects the states on free atoms' orbitals, made orthogonal by Löwdin's method, and our own script averages over energy, so counts and shares are approximate.", "A shell's centre is the mean energy of the middle 80% of its filled states, over all its element's atoms, and its marks are the means around their 10% and 90% points. Its count includes its share of the bonds, so a formally empty shell has one too.", "Energies are from the Fermi level, and states are counted down to −12 eV, or −17 for Ge 4s and Ge 4p. A shell may have gaps between its marks, so its centre is a mean and needn't be a level. Weight in a distant band can pull a mark far out, and the centre too.", "Densities of states are of both spins, and are converged to about 5%, except beside narrow peaks and in dips. Those at the Fermi level are averaged over about 0.1 eV, so beside a steep edge they take in its tail.", "The rest of the states lies in shells that aren't named, such as most elements' outer s, or in no orbital, as between the atoms. Most metals' empty p shells aren't projected on, so their neighbours' counts and shares take in part of that weight.", "The remaining notes are on the crystal's structure and ground state.", "r²SCAN puts the magnetic metals Cr, Fe and Co too low in energy beside many of their compounds, so one that has been made can seem unstable, most of all where that element is among its competing phases.", "r²SCAN can give a metal moments that are too large, or that the real one lacks, and can choose the wrong order."], "structure": {"cell": {"a": 3.955, "c": 2.965}, "sites": [["Co", "2e", 0, 0.5, 0.5], ["Mn", "1a", 0, 0, 0], ["Ge", "1c", 0.5, 0.5, 0]], "relaxed_in": "r²SCAN", "starting_structure": "a calculated one from the Open Quantum Materials Database"}, "values": {"filled_shells": {"Co 3d": {"electrons_per_atom": 7.9, "centre_eV": -1.96, "lower_mark_eV": -4.1, "upper_mark_eV": -0.6}, "Mn 3d": {"electrons_per_atom": 5.8, "centre_eV": -2.37, "lower_mark_eV": -4.5, "upper_mark_eV": -0.9}, "Ge 4s": {"electrons_per_atom": 1.4, "centre_eV": -9.8, "lower_mark_eV": -11.8, "upper_mark_eV": -4.2}, "Ge 4p": {"electrons_per_atom": 3.1, "centre_eV": -4.7, "lower_mark_eV": -7.4, "upper_mark_eV": -2.0}}, "states_at_the_fermi_level_per_eV_per_atom": 0.32, "mean_states_per_eV_per_atom_in_ranges_from_the_fermi_level": {"−1.5 to 0 eV": 1.5, "−0.3 to 0 eV": 0.44, "0 to 0.3 eV": 0.29, "0 to 1.5 eV": 0.29}, "shares_at_the_fermi_level_percent": {"Co 3d": 49, "Mn 3d": 25, "Ge 4p": 7, "Ge 4s": 6, "the rest": 13}, "states_at_the_fermi_level_per_eV_per_atom_of_its_element": {"Co 3d": 0.32, "Mn 3d": 0.32, "Ge 4s": 0.072, "Ge 4p": 0.093}}, "ground_state": {"method": "r²SCAN", "program": "our DFT code", "energy_above_hull_meV_per_atom": 72, "magnetic_order": "ferromagnetic"}, "notes_on_the_results": {"notes": ["Within 1.5 eV of the Fermi level the density of states, per eV and atom and averaged over about 0.1 eV, is highest (3.04) at −1.45 eV. It stays above half of that from −2.03 to −0.98 eV, which reaches beyond those 1.5 eV. Within 1.5 eV of the Fermi level it is lowest (0.16) at +0.65 eV.", "The remaining notes are on the crystal's structure and ground state.", "The crystal lies 72 meV per atom above another structure of this formula, one from the Materials Project in space group Fm-3m."]}, "run_times": {"this_property": ["Our DFT code, r²SCAN single point with density of states (4 atoms, 972 k-points, 6,358-point k-mesh for the density of states, spin-polarised): 54 s on 4 vCPUs (AMD EPYC)."]}}